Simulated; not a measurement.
{"formula": "SrO2", "space_group": "I4/mmm", "property": "Seebeck coefficient against doping and temperature", "of": {"carriers": "electrons"}, "method": {"name": "Boltzmann equation at a constant relaxation time, on HSE06's bands with spin–orbit coupling", "program": "The DFT code and BoltzTraP2 26.3.1", "known_error": "In our only tests with gaps over 1 eV in r²SCAN, on three oxides and TiCoSb, whose gaps reach 2.2 eV, it fell short of all 14 measured coefficients, typically by a third. Our tests had bands that were fitted to HSE06's levels at fewer k-points."}, "notes": ["Each mass is that of one parabolic band with as many electrons and the same conductivity or Seebeck coefficient.", "The values without an axis are for grains of all orientations side by side.", "While one sign of carrier conducts, the coefficient depends on how the relaxation time changes with energy, and not on its length. The second set of values has scattering in proportion to the density of states, which in doped crystals missed measurements by more, nearly always falling short, and sometimes had the wrong sign.", "Doping only moves the Fermi level in the static crystal's bands, which is crude at 10²¹ per cm³. Phonon drag and polarons are left out, and whether the crystal can be so doped or so heated isn't calculated.", "The remaining notes are on the crystal's structure and ground state.", "A real form can lie above another if it is made at high pressure or temperature. DFT can also misrank two forms, as r²SCAN puts rutile above anatase, and hcp Co above bcc.", "The gap in r²SCAN is typically 20 to 30% too narrow, by our tests."], "caution": "Some of these results are doubtful; see the notes after them.", "structure": {"cell": {"a": 3.538, "c": 6.674}, "sites": [["Sr", "2a", 0, 0, 0], ["O", "4e", 0, 0, 0.3885]], "relaxed_in": "r²SCAN", "starting_structure": "a measured one from the Crystallography Open Database"}, "values": {"net_doping_per_cm3": [1e+18, 1e+19, 1e+20, 1e+21], "seebeck_coefficient_microvolt_per_K": {"300 K": [-445, -251, -90, null], "600 K": [-535, -338, -156, -52], "900 K": [-590, -393, -204, -97]}, "seebeck_coefficient_with_scattering_by_density_of_states_microvolt_per_K": {"300 K": [-402, -211, -64, null], "600 K": [-490, -294, -119, 10], "900 K": [-541, -344, -158, -3]}, "seebeck_coefficient_by_axis_microvolt_per_K": {"a": {"300 K": [-445, -251, -91, null], "600 K": [-535, -338, -156, -40], "900 K": [-588, -391, -201, -66]}, "c": {"300 K": [-444, -250, -88, null], "600 K": [-534, -337, -155, -128], "900 K": [-606, -409, -228, -226]}}, "conductivity_over_relaxation_time_1e18_per_ohm_m_s": {"300 K": [0.048, 0.48, 4.7, null], "600 K": [0.047, 0.47, 4.7, 42], "900 K": [0.047, 0.47, 4.6, 40]}, "conductivity_over_relaxation_time_by_axis_1e18_per_ohm_m_s": {"a": {"300 K": [0.063, 0.63, 6.3, null], "600 K": [0.063, 0.63, 6.2, 54], "900 K": [0.062, 0.62, 6.1, 49]}, "c": {"300 K": [0.017, 0.17, 1.7, null], "600 K": [0.017, 0.17, 1.7, 18], "900 K": [0.017, 0.17, 1.7, 24]}}, "fermi_level_above_the_conduction_band_bottom_eV": {"300 K": [-0.07, 0.0, 0.11, null], "600 K": [-0.19, -0.07, 0.09, 0.49], "900 K": [-0.33, -0.15, 0.06, 0.45]}, "conductivity_mass_in_electron_masses": {"300 K": [0.59, 0.59, 0.6, null], "600 K": [0.59, 0.6, 0.6, 0.68], "900 K": [0.6, 0.6, 0.61, 0.7]}, "seebeck_mass_in_electron_masses": {"300 K": [0.69, 0.69, 0.69, null], "600 K": [0.69, 0.69, 0.69, 0.88], "900 K": [0.71, 0.71, 0.72, 1.2]}, "highest_power_factor_over_relaxation_time_1e10_W_per_m_K2_s": {"300 K": 4.1, "600 K": null, "900 K": 38}, "doping_at_that_power_factor_per_cm3": {"300 K": 5e+19, "600 K": null, "900 K": 1e+21}, "seebeck_coefficient_at_that_power_factor_microvolt_per_K": {"300 K": -131, "600 K": null, "900 K": -97}, "with_a_coefficient_of_at_least_100_microvolt_per_K": {"highest_power_factor_over_relaxation_time_1e10_W_per_m_K2_s": {"900 K": 26}, "doping_at_that_power_factor_per_cm3": {"900 K": 6e+20}, "seebeck_coefficient_at_that_power_factor_microvolt_per_K": {"900 K": -100}}, "gap_of_these_bands_eV": 4.66}, "ground_state": {"method": "r²SCAN", "program": "dft", "energy_above_hull_meV_per_atom": 9, "magnetic_order": "none"}, "notes_on_the_results": {"notes": ["HSE06's levels were calculated at every k-point. A rough fit to them, from r²SCAN's bands, served only to choose the first of those k-points.", "The bands have a gap of 4.66 eV, against a gap of 3.47 eV in r²SCAN with spin–orbit coupling.", "Within 0.3 eV of their bottom, the conduction bands have minima at the zone-boundary point k = (0, 0, 1) (one valley). Here k is in the reciprocal axes of the conventional cell. Valleys with a barrier of under 15 meV between them count as one. Where two bands cross, the interpolation can make the crossing look like a valley.", "The sums count the calculated bands' states within 1.2 eV of the band edges, with BoltzTraP2's limit on the Fermi function's argument (fd._FD_XMAX) set to 60. For the second set, our script finds the mean squared velocity at each energy in bins of 0.005 meV, on up to eight randomly shifted k-meshes.", "BoltzTraP2 interpolated the bands from 159 k-points that symmetry leaves distinct, and misses further points near the edges by about 1 meV. As a check, the sums were repeated with those further points in the interpolation, with other random shifts. That changes the given tables of Seebeck coefficients and conductivities by 7% or less, with a coefficient's size taken as at least 86 μV/K and at most 500. Any that it changes by over 10%, or doesn't give, is null, as is an axis's coefficient wherever its conductivity is. So is any mass or power factor that rests on one, or itself changes by over 10%, or whose best doping isn't settled.", "A null Seebeck coefficient at one doping is where the Fermi level would lie over 0.5 eV beyond the gap, which wasn't calculated.", "The highest power factor is sought among the dopings of 10¹⁷ to 10²¹ per cm³ that give the coefficient the carriers' own sign, and leave the Fermi level within 0.5 eV of the gap. At 900 K it is still rising at one of those limits. At 900 K its coefficient is under 100 μV/K in size, so the carriers' own conduction of heat would leave a poor thermoelectric.", "The remaining notes are on the crystal's structure and ground state.", "The crystal lies 9 meV per atom above another structure of this formula, one from OQMD in space group C2/c."]}, "run_times": {"this_property": ["r²SCAN+SOC single point with band energies, 5 runs (3 atoms, 200 k-points): from 3 s (bands at 21 k-points) to 15 s (bands at 175 k-points) on 4 vCPUs (AMD EPYC), summing to 35 s.", "Gaussian-process model of a hybrid's correction to the bands, 5 runs: 1 to 2 s each on 4 vCPUs, summing to 6 s.", "HSE06+SOC single point with band energies, 4 runs (3 atoms, 128 k-points, light settings): from 61 s (bands at 20 k-points) to 2.2 min (bands at 28 k-points) on 16 vCPUs (AMD EPYC), summing to 5.6 min.", "HSE06+SOC single point with band energies (3 atoms, 128 k-points, bands at 202 k-points, light settings): 2.3 min on 16 vCPUs (Intel Xeon).", "BoltzTraP2, band interpolation and Boltzmann transport, 2 runs (3 atoms, 4 bands): 24 s (187 irreducible k-points) and 30 s (159 irreducible k-points) on 4 vCPUs (AMD EPYC).", "BoltzTraP2, band interpolation and search for valleys (3 atoms, 4 bands, 159 irreducible k-points): 6 s on 4 vCPUs (AMD EPYC).", "Together these used 2.2 vCPU-hours."]}}